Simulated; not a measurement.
{"formula": "MgTaV2O6", "space_group": "P1", "property": "magnetic ground state among collinear orders", "method": {"name": "r²SCAN+U (U = 1 eV on V)", "program": "dft", "known_error": "On oxides and halides with a U in our tests, it told rightly whether a magnet has a net moment or is an antiferromagnet in 158 of 184, missed measured ordered moments by 0.3 μB on average, and gave an order to 10 of 11 that really have none. Its competing phases and elements may have used any of our builds. Put on one zero, their energies agreed within 0.13 meV per atom in nine of ten, but about one magnetic run in fifty ended in another state."}, "notes": ["The moments are spins alone, and a site's is that within a sphere whose radius is about 0.4 of its atom's shortest bond.", "A label such as V2 counts that element's sites, in the structure's order.", "The values with spin–orbit coupling rest on a further run, with no atom moved and the spins started along c. All the others leave it out.", "In our tests on oxides, the gap in r²SCAN with a U missed measured ones by 0.5 eV on average, and was about as often too wide as too narrow.", "With a U, an order of the d orbitals can distort a crystal far more than it really does."], "caution": "Some of these results are doubtful; see the notes after them.", "structure": {"cell": {"a": 5.128, "b": 5.149, "c": 5.522, "alpha": 62.7, "beta": 89.69, "gamma": 60.25}, "sites": [["Mg", "1a", 0, 0, 0], ["Ta", "1a", 0.502, 0.9885, 0.5125], ["V", "1a", 0.2045, 0.5867, 0.6146], ["V", "1a", 0.7043, 0.5929, 0.1075], ["O", "1a", 0.121, 0.0919, 0.3179], ["O", "1a", 0.3077, 0.0791, 0.8108], ["O", "1a", 0.4287, 0.455, 0.3192], ["O", "1a", 0.6128, 0.4913, 0.8163], ["O", "1a", 0.7902, 0.785, 0.3194], ["O", "1a", 0.897, 0.7876, 0.8185]], "relaxed_in": "r²SCAN+U (U = 1 eV on V)", "starting_structure": "a calculated one from the Alexandria database"}, "values": {"magnetic_order": "antiferromagnetic", "kind_of_order_is_decided_in_this_method": true, "net_moment_μB_per_formula_unit": 0.0, "site_moments_μB": {"V2": [1.6, -1.6], "V1": [2.03, -2.03]}, "with_spin_orbit": {"sizes_of_spin_moments_μB": {"V": {"from": 1.6, "to": 2.03}}}, "without_it_on_the_same_k_points": {"sizes_of_spin_moments_μB": {"V": {"from": 1.6, "to": 2.03}}}, "list_of_orders": [{"order": "spins opposed in none of the V–V pairs at 3.77 Å, all at 3.81 Å and all at 5.56 Å", "energy_meV_per_magnetic_atom": -2.1}, {"order": "parallel spins", "energy_meV_per_magnetic_atom": 0}, {"order": "spins opposed in 1/3 of the V–V pairs at 3.77 Å, 2/3 at 3.81 Å and 1/3 at 5.56 Å", "energy_meV_per_magnetic_atom": 3.1}, {"order": "spins opposed in 1/3 of the V–V pairs at 3.77 Å, 1/3 at 3.81 Å and 1/3 at 5.56 Å", "energy_meV_per_magnetic_atom": 4.3}, {"order": "the ground state's order (spins opposed in 2/3 of the V–V pairs at 3.77 Å, 1/3 at 3.81 Å and 1/3 at 5.56 Å)", "energy_meV_per_magnetic_atom": 11.5}, {"order": "spins opposed in all of the V–V pairs at 3.77 Å, none at 3.81 Å and all at 5.56 Å", "energy_meV_per_magnetic_atom": 35}]}, "ground_state": {"method": "r²SCAN+U", "program": "dft", "energy_above_hull_meV_per_atom": 32}, "notes_on_the_results": {"notes": ["By their coarse meshes of k-points, the list's energies can be several meV off.", "The crystal's relaxation began in space group R3 with 10 atoms in the primitive cell, and didn't keep that symmetry.", "Spins are parallel out to 3.73 Å, and opposed in all of the V1–V2 pairs at 3.77 Å and in 2/3 at 3.79 Å. The spins form (100) layers 2.1 Å apart, two up and two down.", "This is the lowest state found from ten collinear starts. The list's distances and energies, per V, are from rougher runs with fewer k-points, on the structure relaxed from parallel spins. With the two compared states relaxed and with the full k-points, this state lies 6.7 meV per V below parallel spins. The order that is lowest in the list ends 4.0 meV per V above this one. The list leaves out further states, from +4.5 up.", "This order ends lower than in the list, after a relaxation that strains the crystal by up to 1.1%.", "The electrons with a U may settle in several states, and this is the lowest that a search found in this cell. The orbitals with a U have less symmetry than the starting structure, and the atoms were free to follow."]}}